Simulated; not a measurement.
{"material": "amorphous SiO₂/largely crystalline HfO₂ with an oxide layer of 50% Pm and 50% Sm, at 10.9×10¹⁴ cations/cm²", "family": "thinner and thicker dipole layers between amorphous silica and largely crystalline hafnia", "design": {"dopant": "Pm", "codopant": "Sm", "share": 50, "cations": 12}, "added_cations_1e14_per_cm2": {"Pm": 5.44, "Sm": 5.44}, "method": "Learned potentials made this structure. NEP89 quenched the two films, and PET-MAD relaxed them, and then, with every mass set to 25 u, melted the middle of the stack at 5000 K, held it at 3200 K for 4.5 ps, cooled it to 1400 K in 9 ps and then to 100 K, and relaxed it. r²SCAN in our DFT code at 500 eV (PAW, Γ point, dipole correction) then relaxed it for up to 12 steps, towards 0.12 eV/Å. Atoms tagged 0 stayed where the potentials put them, and those tagged 2 moved as one body. The undoped stacks' and crystalline oxides' values were calculated beforehand in our DFT code, with the same PAW files. A threshold shift is the vacuum step of a blank, which is the same stack with a layer of HfO₂, less this stack's. The learned potential is poor for open 4f shells, so it melted La in place of Pm, and only the DFT relaxation tells the two apart. There Pm is trivalent, with its 4f electrons held in the core, so their levels are left out of the gap. The learned potential is poor for open 4f shells, so it melted Y in place of Sm, and only the DFT relaxation tells the two apart. There Sm is trivalent, with its 4f electrons held in the core, so their levels are left out of the gap. The blank's layer has as many cations as this one. What HSE06 adds to the blank is taken from a blank with eight. No cell was tested for whether bonds still join the silica to the hafnia.", "check_against_measurements": "At this dose the method failed its check. With La, Al and Y, mean shifts from the blank were 0.37 V off, where predicting no shift gives 0.29, though the three came out in the measured order. From the stack with no layer, which wasn't the check's zero, they were 0.20 V off. The measured values were interpolated or scaled from other doses, and the other elements and quantities are unchecked at this one. No measured shift was compared for Pm. No measured shift was compared for Sm.", "limits": "There is no silicon channel, gate metal or fixed charge, and the layer was put at the interface by hand. The potentials have no explicit long-range electrostatics. PET-MAD's energies favour large dipoles more than r²SCAN's do, so it probably exaggerates differences between layers. The slab's free faces can set its gap. The melt's height is fixed by an assumed volume for each oxide, which the added thickness mostly repeats.", "note": "This is one small glass. Its step scatters from glass to glass by 0.6 to 1.2 V, depending on the layer, so only the mean of many is a prediction. A state's shares are as our DFT code divides it among the atoms, and another division would give other shares.", "caution": "Some of these results are doubtful; see the notes after them.", "zero_of_the_shifts": "The blank only adds HfO₂ to HfO₂, which should shift nothing, yet its vacuum step lies 0.41 ± 0.05 V from that of the stack with no layer, for an unknown cause. So the zero of these shifts is unsure by about that much, and those from the blank were mostly more negative than the measured ones.", "threshold_shift_of_all_cells_V": {"mean": -0.766, "standard_error": 0.071, "cells": 128, "mean_from_the_stack_with_no_layer": -0.356}, "r2SCAN": {"vacuum_step_hafnia_less_silica_eV": -0.294, "slab_gap_eV": 3.461, "highest_filled_state_shares": {"O": 0.94, "Si": 0.0, "Hf": 0.02, "Sm": 0.04, "Pm": 0.0}, "lowest_empty_state_shares": {"O": 0.57, "Si": 0.06, "Hf": 0.04, "Sm": 0.19, "Pm": 0.14}, "threshold_shift_V": -1.682, "largest_force_left_eV_per_angstrom": 0.658, "dopants": {"Pm": {"effective_coordination_number": 5.25, "oxygen_bond_angstrom": 2.373, "share_of_its_oxygens_on_Si": 0.46, "share_of_its_oxygens_on_Hf": 0.54}, "Sm": {"effective_coordination_number": 5.7, "oxygen_bond_angstrom": 2.352, "share_of_its_oxygens_on_Si": 0.38, "share_of_its_oxygens_on_Hf": 0.62}}, "Si_O_Si_bridges": 40, "oxygens_on_one_Si": 16, "O_O_bonds": 0}, "structure_from_the_learned_potentials": {"cell_angstrom": [10.5, 10.5, 31.0], "elements": "O O Si O Si O O O O O Si Si O O O O O O O Si O O Si O O O O O Si O O O O Si O Si O Si O O Si O O O Si O O O Si O Si Si Si Si Si O O O O O O O O O Si Si Si Si O Si O Si Hf O O O Hf Hf O O O O O O Hf Hf O O O O O O O O O O O O O O O Hf Hf O O Hf Hf O O Hf Hf O O O Hf O O Hf Hf Hf O Hf O O O O O Hf O O Hf Hf O Hf O O O O Hf Hf O O Hf Hf O Sm Sm Sm Pm O Sm O Pm Pm Pm O O Sm O Sm O O Pm O O O O Pm O O O O O O", "tags": "000100110111100000111011001101010000010101100100101111111100111110000000112212212121222121111221222222112111122221221122112121122211211112121112111111111111111111111111111111", "positions_angstrom": [[3.497, 2.172, 6.371], [4.709, 10.22, 8.698], [0.591, 2.062, 8.733], [7.652, 2.617, 9.677], [2.102, 1.363, 6.381], [1.678, 7.81, 5.273], [0.694, 1.938, 10.324], [1.775, 0.814, 12.59], [9.574, 1.588, 8.389], [8.409, 0.331, 10.602], [6.83, 4.064, 9.9], [7.701, 5.47, 12.367], [5.777, 3.513, 10.959], [1.025, 2.388, 5.716], [9.637, 4.157, 6.464], [4.038, 8.484, 5.925], [7.383, 0.137, 8.34], [5.687, 0.768, 6.531], [4.757, 8.52, 10.62], [4.62, 3.279, 14.229], [10.347, 6.084, 10.384], [10.448, 8.305, 9.006], [4.495, 1.046, 9.66], [6.287, 6.281, 12.618], [1.365, 6.654, 7.654], [8.922, 6.267, 8.084], [7.805, 5.053, 10.786], [2.346, 7.744, 9.945], [2.509, 8.99, 6.031], [0.911, 7.13, 14.008], [2.26, 10.498, 5.506], [5.599, 3.738, 15.444], [4.19, 7.248, 8.302], [8.236, 1.189, 9.208], [9.948, 6.637, 5.738], [6.011, 10.142, 7.672], [7.526, 5.428, 6.044], [3.929, 7.342, 9.899], [5.747, 3.474, 6.446], [8.362, 7.981, 10.202], [4.978, 2.168, 6.985], [4.563, 4.455, 13.092], [1.943, 3.382, 12.056], [4.911, 2.234, 8.628], [9.001, 5.64, 6.592], [3.131, 3.262, 14.819], [5.216, 6.1, 6.406], [1.629, 1.094, 7.929], [1.928, 1.914, 11.421], [0.963, 3.523, 8.093], [4.667, 5.914, 12.405], [9.496, 7.029, 9.426], [8.392, 9.266, 11.171], [5.396, 9.565, 11.633], [8.774, 4.012, 14.637], [4.248, 6.017, 10.793], [6.942, 9.146, 11.95], [5.534, 0.574, 10.908], [6.573, 4.87, 8.498], [2.074, 9.091, 7.584], [10.44, 10.484, 14.592], [3.163, 1.398, 10.432], [7.87, 0.489, 13.691], [4.7, 9.621, 13.056], [9.161, 9.988, 13.812], [6.244, 4.941, 6.892], [4.938, 7.596, 6.934], [1.471, 7.997, 8.579], [6.199, 8.6, 7.206], [1.042, 6.544, 6.054], [1.518, 5.007, 5.771], [0.704, 3.779, 6.49], [9.704, 4.883, 20.985], [1.716, 2.06, 17.325], [6.271, 6.671, 23.912], [9.771, 4.148, 23.722], [6.526, 3.806, 21.588], [8.021, 5.556, 24.204], [8.017, 9.435, 25.658], [8.162, 0.415, 22.087], [6.271, 4.146, 23.72], [2.649, 2.391, 21.178], [2.77, 6.67, 23.913], [6.008, 10.229, 19.488], [4.52, 5.556, 24.204], [1.019, 0.308, 24.19], [8.024, 6.996, 25.724], [0.94, 9.722, 17.758], [9.77, 1.427, 23.904], [0.274, 3.049, 20.124], [5.425, 7.158, 19.658], [8.626, 8.605, 14.604], [4.592, 4.92, 21.911], [4.518, 9.436, 25.662], [4.52, 6.995, 25.727], [0.982, 5.253, 22.065], [6.268, 9.399, 23.708], [4.519, 4.182, 25.673], [9.771, 6.673, 23.902], [4.518, 1.74, 25.718], [9.771, 9.402, 23.706], [6.271, 8.145, 25.294], [2.714, 4.273, 21.684], [4.464, 10.432, 22.014], [2.77, 9.396, 23.708], [7.481, 6.802, 20.04], [4.542, 5.419, 19.04], [6.394, 4.726, 19.84], [5.277, 7.836, 15.769], [1.019, 5.556, 24.203], [9.771, 8.143, 25.289], [1.021, 4.182, 25.675], [1.02, 1.739, 25.721], [2.493, 4.846, 19.767], [2.77, 8.145, 25.295], [2.769, 1.423, 23.902], [0.776, 0.52, 22.033], [5.354, 1.646, 18.961], [9.77, 2.889, 25.302], [6.27, 2.888, 25.3], [8.409, 2.803, 15.624], [2.703, 0.095, 17.318], [8.019, 4.182, 25.676], [6.904, 2.335, 17.942], [2.768, 4.146, 23.719], [3.193, 6.125, 17.658], [1.691, 8.947, 20.643], [4.518, 0.307, 24.188], [1.015, 6.995, 25.724], [6.27, 1.423, 23.906], [9.734, 6.958, 15.008], [2.183, 2.805, 19.116], [8.02, 1.74, 25.722], [2.621, 0.092, 21.197], [9.76, 6.974, 20.581], [4.74, 0.812, 17.182], [9.517, 0.084, 19.835], [1.019, 9.434, 25.66], [9.712, 1.554, 21.11], [8.02, 0.31, 24.189], [2.603, 0.035, 15.309], [10.256, 7.473, 16.788], [6.417, 10.139, 21.424], [2.77, 2.889, 25.298], [5.364, 1.92, 13.709], [7.568, 4.398, 17.581], [9.864, 8.914, 21.443], [5.632, 8.668, 17.864], [1.244, 2.059, 14.82], [10.309, 4.035, 14.117], [6.859, 2.032, 12.193], [7.526, 8.455, 21.23], [1.59, 7.61, 18.614], [9.169, 9.561, 17.553], [4.213, 5.837, 15.71], [8.476, 3.133, 21.363], [8.813, 5.161, 19.183], [6.487, 1.59, 15.898], [8.508, 5.358, 15.546], [6.39, 8.955, 14.478], [7.766, 3.994, 13.235], [9.532, 9.352, 12.316], [0.863, 5.429, 12.271], [5.985, 1.98, 20.93], [7.92, 5.513, 21.935], [8.964, 6.25, 12.945], [7.757, 7.914, 18.406], [2.267, 9.198, 13.614], [3.441, 8.854, 17.946], [5.756, 5.534, 17.441], [3.687, 6.876, 13.228], [4.176, 3.296, 18.767], [3.063, 0.846, 19.336], [7.015, 9.996, 16.323]]}, "structure_after_r2SCAN": {"cell_angstrom": [10.5, 10.5, 31.0], "elements": "O O Si O Si O O O O O Si Si O O O O O O O Si O O Si O O O O O Si O O O O Si O Si O Si O O Si O O O Si O O O Si O Si Si Si Si Si O O O O O O O O O Si Si Si Si O Si O Si Hf O O O Hf Hf O O O O O O Hf Hf O O O O O O O O O O O O O O O Hf Hf O O Hf Hf O O Hf Hf O O O Hf O O Hf Hf Hf O Hf O O O O O Hf O O Hf Hf O Hf O O O O Hf Hf O O Hf Hf O Sm Sm Sm Pm O Sm O Pm Pm Pm O O Sm O Sm O O Pm O O O O Pm O O O O O O", "tags": "000100110111100000111011001101010000010101100100101111111100111110000000112212212121222121111221222222112111122221221122112121122211211112121112111111111111111111111111111111", "positions_angstrom": [[3.497, 2.172, 6.371], [4.709, 10.22, 8.698], [0.591, 2.062, 8.733], [7.67, 2.636, 9.673], [2.102, 1.363, 6.381], [1.678, 7.81, 5.273], [0.677, 1.856, 10.31], [1.774, 0.61, 12.534], [9.574, 1.588, 8.389], [8.437, 0.294, 10.564], [6.814, 4.054, 9.885], [7.567, 5.596, 12.359], [5.658, 3.521, 10.827], [1.025, 2.388, 5.716], [9.637, 4.157, 6.464], [4.038, 8.484, 5.925], [7.383, 0.137, 8.34], [5.687, 0.768, 6.531], [4.622, 8.578, 10.609], [4.225, 3.607, 14.268], [10.339, 6.064, 10.455], [10.448, 8.305, 9.006], [4.459, 1.062, 9.645], [6.145, 6.41, 12.67], [1.365, 6.654, 7.654], [8.922, 6.267, 8.084], [7.668, 5.137, 10.804], [2.314, 7.712, 9.937], [2.509, 8.99, 6.031], [0.874, 6.979, 14.202], [2.26, 10.498, 5.506], [5.165, 4.179, 15.438], [4.19, 7.248, 8.302], [8.236, 1.189, 9.208], [9.948, 6.637, 5.738], [6.011, 10.142, 7.672], [7.526, 5.428, 6.044], [3.894, 7.354, 9.875], [5.747, 3.474, 6.446], [8.406, 7.962, 10.248], [4.978, 2.168, 6.985], [4.42, 4.467, 12.878], [1.659, 3.199, 12.233], [4.911, 2.234, 8.628], [9.001, 5.64, 6.592], [2.699, 3.853, 14.762], [5.216, 6.1, 6.406], [1.629, 1.094, 7.929], [1.856, 1.794, 11.448], [0.963, 3.523, 8.093], [4.549, 5.955, 12.315], [9.517, 7.01, 9.457], [8.348, 9.272, 11.187], [5.35, 9.606, 11.561], [8.455, 4.054, 14.654], [4.311, 6.023, 10.686], [6.844, 9.073, 11.828], [5.504, 0.61, 10.877], [6.573, 4.87, 8.498], [2.074, 9.091, 7.584], [9.831, 11.136, 14.563], [3.157, 1.473, 10.452], [7.307, 0.344, 13.706], [4.637, 9.723, 12.978], [8.795, 10.15, 13.897], [6.244, 4.941, 6.892], [4.938, 7.596, 6.934], [1.471, 7.997, 8.579], [6.199, 8.6, 7.206], [1.042, 6.544, 6.054], [1.518, 5.007, 5.771], [0.704, 3.779, 6.49], [8.944, 5.071, 20.758], [1.121, 2.23, 17.052], [5.476, 6.994, 23.701], [8.976, 4.471, 23.511], [5.753, 4.037, 21.383], [7.226, 5.879, 23.993], [7.222, 9.758, 25.447], [7.386, 0.662, 21.859], [5.476, 4.47, 23.509], [1.873, 2.641, 20.962], [1.975, 6.993, 23.702], [5.239, 10.414, 19.35], [3.725, 5.88, 23.993], [0.224, 0.631, 23.979], [7.229, 7.319, 25.513], [0.196, 9.823, 17.65], [8.975, 1.75, 23.693], [-0.483, 3.249, 19.864], [4.644, 7.346, 19.651], [8.548, 8.756, 14.829], [3.809, 5.141, 21.607], [3.723, 9.759, 25.451], [3.726, 7.318, 25.516], [0.208, 5.507, 21.856], [5.473, 9.722, 23.497], [3.724, 4.505, 25.462], [8.976, 6.996, 23.691], [3.723, 2.063, 25.508], [8.976, 9.725, 23.495], [5.476, 8.468, 25.084], [1.922, 4.506, 21.477], [3.688, 10.716, 21.83], [1.975, 9.72, 23.497], [6.709, 6.966, 19.918], [3.758, 5.673, 18.941], [5.616, 4.913, 19.597], [4.208, 8.202, 15.365], [0.224, 5.879, 23.992], [8.976, 8.467, 25.078], [0.226, 4.505, 25.464], [0.225, 2.062, 25.51], [1.701, 5.096, 19.567], [1.975, 8.468, 25.084], [1.974, 1.746, 23.692], [-0.039, 0.82, 21.796], [4.575, 1.828, 18.833], [8.975, 3.212, 25.091], [5.475, 3.212, 25.089], [7.784, 2.908, 15.526], [1.923, 0.193, 17.271], [7.224, 4.505, 25.465], [6.155, 2.484, 17.853], [1.974, 4.469, 23.508], [2.38, 6.355, 17.526], [0.949, 9.192, 20.513], [3.724, 0.63, 23.977], [0.22, 7.318, 25.513], [5.475, 1.746, 23.695], [9.576, 7.009, 15.065], [1.444, 3.037, 18.865], [7.225, 2.063, 25.512], [1.84, 0.353, 21.054], [9.048, 7.161, 20.337], [4.073, 0.844, 17.091], [8.692, 0.278, 19.532], [0.224, 9.758, 25.45], [8.902, 1.767, 20.793], [7.225, 0.633, 23.978], [2.075, 0.075, 15.262], [9.789, 7.456, 16.902], [5.648, 10.315, 21.266], [1.975, 3.212, 25.087], [4.796, 2.118, 13.876], [6.722, 4.627, 17.341], [9.099, 9.135, 21.27], [4.84, 8.778, 17.709], [1.099, 2.092, 14.55], [9.997, 3.971, 14.143], [6.466, 2.186, 12.418], [6.752, 8.657, 21.065], [0.874, 7.759, 18.612], [8.484, 9.495, 17.449], [3.378, 6.04, 15.64], [7.702, 3.347, 21.153], [8.037, 5.306, 19.038], [5.915, 1.481, 15.862], [8.244, 5.464, 15.48], [6.115, 8.639, 14.382], [7.534, 4.149, 13.211], [9.309, 9.415, 12.488], [0.625, 5.333, 12.443], [5.194, 2.225, 20.764], [7.147, 5.742, 21.729], [8.842, 6.365, 12.95], [7.033, 7.971, 18.249], [2.479, 9.103, 13.72], [2.658, 9.015, 18.022], [4.961, 6.097, 17.296], [3.476, 6.89, 13.041], [3.428, 3.536, 18.538], [2.292, 1.091, 19.177], [6.462, 9.851, 16.243]]}, "notes_on_the_results": {"known_limit": "Where our DFT code holds a lanthanide's 4f shell in the core, it uses pslibrary's PAW files with an added f projector. That projector was set by agreement with VASP, so a repeat in VASP isn't wholly independent. "}, "run_times": ["melt and quench of 2 cells with the learned potential PET-MAD, 64 runs (174 atoms): 3,325 to 5,804 s each on 4 vCPUs (AMD EPYC, Intel Xeon).", "r²SCAN relaxation in our DFT code, 128 runs (174 atoms): 193 to 1,130 s each on 16 vCPUs (AMD EPYC, Intel Xeon).", "HSE06 single point in our DFT code, 4 runs (174 atoms): 570 to 1,102 s each on 16 vCPUs (AMD EPYC, Intel Xeon)."]}